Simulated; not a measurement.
{"formula": "CoAu3Sn6", "space_group": "P2_1/c", "property": "Mössbauer parameters", "of": {"nucleus": "197Au"}, "method": {"name": "r²SCAN", "program": "dft", "known_error": "Those of linear gold(I) were 11 to 38% too small, and those of square-planar gold(III) up to 1.9 mm/s off, most of all where the measured one is near zero. These runs use the DFT code's usual PAW data, as the ground state did."}, "notes": ["The hyperfine field rests on the calculated magnetic order, leaves out its orbital and dipolar parts, which can be as large, and isn't given as a value. It has hardly been tested at this nucleus, and may be several times off.", "Spin–orbit coupling is left out, which can move the gradients at and beside Au and Sn. In our tests it moved some heavy elements' by next to nothing, and Bi's in Bi₂Se₃ by over half.", "The gradients are those of the magnetic state, whose order, uneven filling of the orbitals or slight distortion can give a site a gradient or an asymmetry that the structure's symmetry forbids.", "A range runs over a site's atoms, which the magnetic state makes differ.", "The line was fitted to shifts from −1.47 to +2.45 mm/s, so one outside that range may be further off.", "The remaining notes are on the crystal's structure and ground state.", "r²SCAN puts the magnetic metals Cr, Fe and Co too low in energy beside many of their compounds, so one that has been made can seem unstable, most of all where that element is among its competing phases. r²SCAN puts grey tin, the reference for Sn, about 0.1 eV per atom too far below white tin, the metal (against the real difference in Mehl et al., arXiv:2010.07168). So a metal's formation energy can be about 0.1 eV too high for each Sn atom, as our fit to measured intermetallics also finds, with a wide scatter. That changes its energy above the hull only where elemental Sn is a competing phase.", "r²SCAN can give a metal moments that are too large, or that the real one lacks, and can choose the wrong order."], "caution": "The crystal's structure or ground state is in some doubt; see the notes after the results.", "values": {"sites": {"Au1": {"isomer_shift_mm_per_s": null, "quadrupole_splitting_mm_per_s": 1.57, "Vzz_1e21_V_per_m2": 14.5, "asymmetry": {"from": 0.33, "to": 0.35}, "Vzz_axis": "at 82° to its shortest bond (to Sn)", "contact_hyperfine_field_T": null}, "Au2": {"isomer_shift_mm_per_s": null, "quadrupole_splitting_mm_per_s": {"from": 1.38, "to": 1.51}, "Vzz_1e21_V_per_m2": {"from": 12.8, "to": 14.0}, "asymmetry": 0.31, "contact_hyperfine_field_T": null}}}, "structure": {"cell": {"a": 7.038, "b": 6.584, "c": 11.592, "beta": 123.59}, "sites": [["Co", "2a", 0, 0, 0], ["Au", "2d", 0.5, 0, 0.5], ["Au", "4e", 0.1909, 0.1748, 0.7063], ["Sn", "4e", 0.0867, 0.1712, 0.4186], ["Sn", "4e", 0.2448, 0.6298, 0.4071], ["Sn", "4e", 0.3867, 0.5541, 0.7293]], "relaxed_in": "r²SCAN", "starting_structure": "a calculated one from the Alexandria database"}, "ground_state": {"method": "r²SCAN", "program": "dft", "energy_above_hull_meV_per_atom": 66, "magnetic_order": "antiferromagnetic"}, "notes_on_the_results": {"notes": ["The parameters are for atoms at rest. Velocities are for the γ ray of 77.3 keV. The splitting has the sign of eQVzz, for the ground level's tabulated quadrupole moment Q of +547 mb (Stone, IAEA, INDC(NDS)-0833, 2021). A site's number counts its element's sites in the structure's order.", "At Au1 the isomer shift comes out as +3.68 to +3.73 mm/s.", "At Au1 the calculation gives a contact hyperfine field of size 1.4 to 3.3 T.", "At Au2 the isomer shift comes out as +3.09 to +3.12 mm/s.", "At Au2 the calculation gives a contact hyperfine field of size 2.1 to 7.3 T.", "By Löwdin's projections in the DFT code, Au1's d orbitals hold 9.59 electrons, and dxy + dx²−y² − (dxz + dyz)/2 − dz² is −0.05, with z along the axis of Vzz; Au2's d orbitals hold 9.60 electrons, and dxy + dx²−y² − (dxz + dyz)/2 − dz² is −0.05, with z along the axis of Vzz. These counts move charge from anions to cations, so they compare only between sites with like neighbours, and to about 0.03 electron. A positive imbalance makes Vzz more positive, but uneven p orbitals, which aren't counted, often outweigh it.", "The isomer shift is against a source in Pt, from the density at the nucleus by a straight line that is fitted to the measured shifts of 12 sites. It misses those by nearly a fifth of their range, so the shift isn't given as a value.", "The remaining notes are on the crystal's structure and ground state.", "In its magnetic order, a distortion strains the crystal by up to 0.2% and shifts atoms by up to 0.01 Å, which is averaged out in the structure that is given."]}, "run_times": {"this_property": ["r²SCAN single point with electric field gradients (40 atoms, 128 k-points, spin-polarised): 10 min on 60 vCPUs (Intel Xeon).", "r²SCAN single point with electric field gradients on a coarser k-mesh as a check (40 atoms, 72 k-points, spin-polarised): 3.9 min on 16 vCPUs (Intel Xeon).", "r²SCAN single point, 2 runs (40 atoms, 96 k-points, spin-polarised): 13 to 95 min each on 16 vCPUs (Intel Xeon).", "Together these used 40 vCPU-hours."]}}